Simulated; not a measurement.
{"step": "PO* → O* + P*", "face": "CsCl-type RuSi(110)", "about": "Part of a survey of atoms and small clusters of C, B, Si and P, some with N or O, which a precursor or co-reactant might leave in the thermal atomic layer deposition of RuSi on itself. The slab was cut from the crystal at rev-vdW-DF2's lattice (a = 2.931 Å), and is 6.3 Å thick, with its lowest 50% of atoms held and Ru and Si outermost. In rev-vdW-DF2 it had the lowest surface energy of 8 endings of 5 low-index faces that aren't polar, each in its smallest cell, at chemical potentials midway between those of the film's equilibria with its two neighbouring solids. In rev-vdW-DF2's tests of this slab with Cl, CO and an adatom, a finer k-mesh than the energies' moved an energy of adsorption by up to 0.03 eV (1.5%), a wider cell (where the site was the same) by 0.02 eV (1.1%), and more held layers by 0.04 eV (2.2%), where the percentages are of those energies' mean size. The film is taken to be this form of the crystal, though it may grow in another, or be amorphous.", "method": "Plane-wave PAW DFT in our DFT code. rev-vdW-DF2 made the structures and vibrations, from starts that learned potentials proposed, and r²SCAN+rVV10, optB88-vdW and RPBE are single points on those structures. optB88-vdW is close kin to rev-vdW-DF2, so their agreement shows little, and RPBE has no dispersion, so it binds large fragments too weakly. A star marks what is adsorbed. Each fragment is alone in its cell on a clean face, where a film that grows is crowded and rough. Energies are electronic, with no zero-point energy unless they say so. The slab is Ru32Si32, with its lowest 32 atoms held, in a cell of 0.97 nm² by 20 Å, with a dipole correction. Its k-mesh is 2×2 shifted for structures and 3×3 for energies, which are extrapolated from a Gaussian smearing of 0.2 eV. Each energy had a search for lower electronic states. rev-vdW-DF2's also tested for a magnet, and the other methods have spin only where it found one. Wavenumbers are with the slab held still, so by the reduced mass the stretch of a bond to one of its atoms is too low, by up to about half where that atom is much the lighter. Reactants and products are each at their lowest found, and apart, from runs that aren't among those timed here. Atoms count as bonded within 1.22 times the sum of their covalent radii plus 0.1 Å, and hollows of different stacking aren't told apart.", "search": "The learned potential PET-MAD began 18 scans and 40 guesses with the bonds half made, and refined the lowest, which it also tried at 24 other places. Another learned potential climbed from 32 copies of the lowest tops. DFT tried 3 of the lowest paths, and a lower one may exist. Moves between sites and conformers are taken to be faster than the step. One calculator jumped between all these structures, which is the likely cause of any warning on its trajectory's energy.", "known_errors": ["Against 15 barriers of small molecules on Ru, Rh, Ir and NiAl, derived from measurements (three are those of functionals that match molecular beams, one of them RPBE), the mean absolute error was 0.41 eV (46% of the mean size) in rev-vdW-DF2, 0.50 (55%) in r²SCAN+rVV10, 0.35 (39%) in optB88-vdW and 0.16 (18%) in RPBE. On average rev-vdW-DF2 put the 7 from the gas 0.56 eV (77%) too low, the 5 splittings on the surface 0.29 eV (31%) too low and the 3 recombinations 0.28 eV (22%) too high. In rev-vdW-DF2, 29 differences between them of over 0.2 eV (0.87 on average) were 58% off, and 86% had the right sign. So rev-vdW-DF2 missed our pass mark (0.2 eV and 25%, with differences under 50% off and 85% right in sign). RPBE met it. Trends between faces are barely tested. No measured case had a halogen, a precursor or a large ligand, or was on Mo or a silicide.", "No measured case had B, Si, P, a bare cluster or a C–C scission, and the error in an energy of formation grows with each atom.", "A random 162 steps were searched again on PET-MAD alone, about three times as hard and from another seed. In rev-vdW-DF2 its top was over 0.1 eV lower (about 14% of a typical barrier) in 24, and that much higher in 11. Only 10 of the lower ones were converged saddles that lead to the products, and those were at most 0.5 eV lower.", "As a test of the program alone, VASP made r²SCAN+rVV10 single points on the same structures for 1099 steps of smaller fragments without spin. Its barriers differed from our DFT code's by a mean 0.004 eV (0.6% of their mean size), and by at most 0.03."], "outcome": "The top is a saddle that was converged on DFT's forces, with a negative curvature along its mode. DFT relaxations from its two sides gave the structures before and after it. Those could stop at 0.05 eV/Å, so either may be a shelf and no true minimum.", "top_above_the_reactants_eV": {"rev-vdW-DF2": 0.89, "r²SCAN+rVV10": 0.82, "optB88-vdW": 1.02, "RPBE": 0.96, "range": "0.20 eV, 22% of their mean size (0.20 eV without RPBE)"}, "reaction_energy_eV": {"rev-vdW-DF2": -0.06, "r²SCAN+rVV10": -0.26, "optB88-vdW": 0.03, "RPBE": 0.18, "range": "0.44 eV, 332% of their mean size (0.29 eV without RPBE)", "signs": "differ, but only by RPBE's"}, "rates": {"about": "By transition-state theory, at kT/h over the highest in free energy of the top and the two sides, with no tunnelling, diffusion or count of equivalent paths. Where two fragments meet, a constant is per site, and is to be multiplied by both coverages. The adsorbate's atoms vibrate harmonically on a rigid slab, with imaginary modes and those under 50 cm⁻¹ raised to that, which understates the entropy of what is loosely bound.", "°C": [200, 300, 400], "forward": {"rev-vdW-DF2_zero_point_change_to_the_top_eV": -0.04, "rev-vdW-DF2_prefactor_over_the_top_at_300_°C_per_s": "1.0e+13", "log10_rate_constant_per_s": {"rev-vdW-DF2": [3.8, 5.5, 6.6], "r²SCAN+rVV10": [4.7, 6.2, 7.2], "optB88-vdW": [2.5, 4.4, 5.7], "RPBE": [3.1, 4.9, 6.1], "range": [2.2, 1.8, 1.5], "range_without_RPBE": [2.2, 1.8, 1.5]}}, "backward": {"rev-vdW-DF2_zero_point_change_to_the_top_eV": -0.03, "rev-vdW-DF2_prefactor_over_the_top_at_300_°C_per_s": "1.4e+13", "log10_rate_constant_per_s": {"rev-vdW-DF2": [3.3, 5.1, 6.3], "r²SCAN+rVV10": [2.0, 4.0, 5.4], "optB88-vdW": [2.9, 4.8, 6.0], "RPBE": [5.1, 6.6, 7.6], "range": [3.1, 2.6, 2.2], "range_without_RPBE": [1.3, 1.1, 0.9]}}}, "in_rev-vdW-DF2": {"apart": {"PO*": "O to 1 Si; P to 2 Ru and 1 Si", "O*": "O to 2 Ru and 1 Si", "P*": "P to 2 Ru and 1 Si"}, "along_the_path": {"before": {"eV_against_the_top_on_the_structures_mesh": -0.81, "parting_O1–P2_Å": 1.67, "bonded": "O to 1 Si; P to 2 Ru and 1 Si"}, "top": {"eV_against_the_top_on_the_structures_mesh": 0.0, "parting_O1–P2_Å": 2.22, "bonded": "O to 1 Si; P to 2 Ru and 1 Si"}, "after": {"eV_against_the_top_on_the_structures_mesh": -0.72, "parting_O1–P2_Å": 3.89, "bonded": "O to 2 Ru and 1 Si; P to 2 Ru and 1 Si"}}, "at_the_top": {"bonds_to_the_slab_Å": {"O1–Si(s)": [1.66], "P2–Ru(s)": [2.36, 2.36], "P2–Si(s)": [2.44]}, "bader_charge_e": -1.19, "bader_charges_e": {"O1": -1.29, "P2": 0.1}, "work_function_eV": {"clean": 5.14, "with_it": 5.26}, "d_band_centre_of_the_bonded_atoms_when_clean_eV": -1.33, "largest_move_of_a_slab_atom_Å": 0.19, "wavenumbers_cm-1": "263i 161 171 222 331 656", "structure_Å": "O1 0.00 0.00 1.32; P2 1.79 -1.26 1.73; Si(s) 0.56 -0.40 -0.19; Ru(s) 3.09 -0.41 -0.04; Ru(s) 1.42 -2.77 -0.04"}}, "run_times": ["a search for a fragment's poses with the learned potential PET-MAD (66 atoms): 88 s on 16 vCPUs (AMD EPYC).", "a search for a step's saddles with the learned potential PET-MAD (66 atoms): 254 s on 16 vCPUs (AMD EPYC).", "rev-vdW-DF2 search for a saddle and its ends in our DFT code, with the learned potential PET-MAD choosing the steps, 2 runs (66 atoms): 283 to 344 s each on 16 vCPUs (AMD EPYC).", "rev-vdW-DF2 relaxation of a slab in our DFT code (64 atoms): 22 s on 16 vCPUs (AMD EPYC).", "rev-vdW-DF2 single point on a slab in our DFT code, with a search for lower electronic states, 3 runs (64 to 66 atoms): 17 to 189 s each on 16 vCPUs (AMD EPYC).", "r²SCAN+rVV10 single point on a slab in our DFT code, with a search for lower electronic states, 2 runs (64 to 66 atoms): 80 to 117 s each on 16 vCPUs (AMD EPYC, Intel Xeon).", "optB88-vdW single point on a slab in our DFT code, with a search for lower electronic states, 2 runs (64 to 66 atoms): 27 to 28 s each on 16 vCPUs (AMD EPYC).", "RPBE single point on a slab in our DFT code, with a search for lower electronic states, 2 runs (64 to 66 atoms): 20 to 24 s each on 16 vCPUs (AMD EPYC).", "searches for saddles and their ends with a learned potential, and not DFT (66 atoms): 20 s on one shared H100.", "rev-vdW-DF2 force constants of an adsorbate by finite differences in our DFT code (66 atoms): 82 s on 16 vCPUs (AMD EPYC)."]}